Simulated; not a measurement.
{"formula": "ScVO3", "space_group": "R-3", "property": "electric field gradients and quadrupole couplings", "method": {"name": "r²SCAN+U (U = 1 eV on V)", "program": "dft", "known_error": "In our tests on 74 crystals, none a known magnet or with a U, 83 quadrupole couplings lay typically 10% from the measured ones, but small ones can be far off, and in four salts with nearly degenerate d orbitals Fe's Mössbauer splittings were mostly 1.6 to 3 times too large."}, "notes": ["The gradients are for atoms at rest. Vzz is the tensor's principal value of largest size. A coupling is the size of eQVzz/h, for the isotope's tabulated quadrupole moment Q (Stone, IAEA, INDC(NDS)-0833, 2021).", "The gradients are those of the magnetic state, whose order, uneven filling of the orbitals or slight distortion can give a site a gradient or an asymmetry that the structure's symmetry forbids. Where it makes a site's atoms differ, the largest is given. An NQR line leaves out the hyperfine field of that order, which would split it.", "The remaining notes are on the crystal's structure and ground state.", "In our tests on oxides, the gap in r²SCAN with a U missed measured ones by 0.5 eV on average, and was about as often too wide as too narrow.", "r²SCAN+U can choose the wrong magnetic order, or give one to a crystal that really has none."], "caution": "The crystal's structure or ground state is in some doubt; see the notes after the results.", "values": {"sites": {"Sc": {"Vzz_1e21_V_per_m2": 2.04, "asymmetry": 0.0, "isotope": "45Sc", "quadrupole_coupling_size_MHz": 10.8, "highest_NQR_line_MHz": 2.32}, "V": {"Vzz_1e21_V_per_m2": 8.26, "asymmetry": 0.0, "Vzz_axis": "along c", "isotope": "51V", "quadrupole_coupling_size_MHz": 10.4, "highest_NQR_line_MHz": 2.22}, "O": {"Vzz_1e21_V_per_m2": -3.18, "asymmetry": 0.32, "isotope": "17O", "quadrupole_coupling_size_MHz": 1.97, "highest_NQR_line_MHz": 0.578}}}, "structure": {"cell": {"a": 5.197, "c": 14.026}, "sites": [["Sc", "6c", 0, 0, 0.1405], ["V", "6c", 0, 0, 0.3491], ["O", "18f", 0.0092, 0.3042, 0.2522]], "relaxed_in": "r²SCAN+U (U = 1 eV on V)", "starting_structure": "a calculated one from the Alexandria database"}, "ground_state": {"method": "r²SCAN+U", "program": "dft", "energy_above_hull_meV_per_atom": 46, "magnetic_order": "ferromagnetic", "kind_of_order_is_decided_in_this_method": false}, "notes_on_the_results": {"notes": ["By Löwdin's projections, V's d orbitals hold 3.25 electrons, and dxy + dx²−y² − (dxz + dyz)/2 − dz² is +0.49, with z along the axis of Vzz. These counts move charge from anions to cations, so they compare only between sites with like neighbours, and to about 0.03 electron. A positive imbalance makes Vzz more positive, but uneven p orbitals, which aren't counted, often outweigh it.", "The remaining notes are on the crystal's structure and ground state.", "Another structure of this formula, one from the Materials Project in space group Pnma, lies 11 meV per atom below the crystal.", "The magnetic order is undecided, since the lowest states are too close to rank with confidence.", "The gap depends on the order: in r²SCAN+U and on the same k-points, another state, with opposed spins and no net moment, has a gap that is 0.26 eV wider.", "The electrons with a U may settle in several states, and this is the lowest that a search found in this cell."]}, "run_times": {"this_property": ["r²SCAN+U single point with electric field gradients (10 atoms, 8×8×8 k-mesh, spin-polarised): 13 s on 16 vCPUs (AMD EPYC).", "r²SCAN+U single point (10 atoms, 8×8×8 k-mesh, spin-polarised): 16 s on 16 vCPUs (AMD EPYC).", "Together these used 7.7 vCPU-minutes."]}}